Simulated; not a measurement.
{"formula": "Cu3PSe3S", "space_group": "Cm", "property": "doping limits", "method": {"name": "r²SCAN supercells of the charged native defects, at one k-point, corrected for their size, and set against HSE06's band edges", "program": "VASP 6.6.1, with our DFT code for the band edges and the permittivity, and pydefect 0.10.1 for the correction", "known_error": "Where two crystals' limits differed by 0.75 eV or more, the one with the lower value had reached the higher measured carrier density in 26 of 26 p-type pairs, mostly against three oxides, and 36 of 47 n-type ones, and in wide gaps the limits can be too hopeful by 0.7 eV or more."}, "notes": ["A limit is the Fermi level at which the first of these native defects costs nothing, and says nothing of whether a dopant dissolves or is shallow.", "The remaining notes are on the crystal's structure and ground state.", "r²SCAN puts Cu's and Ag's filled d levels too high, so such a compound's gap is typically 0.6 to 1.1 eV too narrow, and can close."], "values": {"host_band_gap_eV": 1.13, "p_type_limit_above_valence_band_eV": -1.01, "n_type_limit_below_conduction_band_eV": 0.6, "growth_for_these_limits": "the best for each doping"}, "structure": {"cell": {"a": 7.631, "b": 7.695, "c": 6.525, "beta": 125.21}, "sites": [["Cu", "2a", 0, 0, 0], ["Cu", "4b", 0.0215, 0.2646, 0.5257], ["P", "2a", 0.5215, 0, 0.0083], ["Se", "2a", 0.1551, 0, 0.7593], ["Se", "4b", 0.1388, 0.2603, 0.2568], ["S", "2a", 0.6315, 0, 0.7748]], "relaxed_in": "r²SCAN", "starting_structure": "a calculated one from the Open Quantum Materials Database"}, "ground_state": {"method": "r²SCAN", "program": "our DFT code", "energy_above_hull_meV_per_atom": 11, "magnetic_order": "none"}, "notes_on_the_results": {"notes": ["The limits are from vacancies of Cu, P, Se and S; the vacancy of a whole PSe₃S ion; interstitial Cu, P, Se and S; the antisites S on Cu, S on P, Se on Cu, Se on P, Cu on S, Cu on Se, P on Cu, Cu on P, P on S and P on Se. Net charges are in brackets, with any spin. With its electrons paired, each is taken at its usual charges, or, if it has none, at growing charges of both signs, up to one that is too great for it, and beyond 4 only as far as its ions' full charges lead. Unpaired electrons are tried where one of those states has a level for them. A listed state needn't be the defect's stable one anywhere in the gap, and at a high charge may include carriers that the host traps beside it. No molecular ion was calculated as an interstitial. The supercell has 48 atoms, and its images lie 10.1 Å apart. There, at one mean-value k-point, away from Γ, VASP relaxed 100 defect structures with PBEsol, and then, with r²SCAN, each defect's best at each charge that it held. A relaxation stops, often at its first step in the second functional, once it is predicted to gain under 4 meV more in the first or 8 meV in the second, and that gain is counted. One that runs out of steps may have up to 50 meV left. The size correction (after Kumagai and Oba) uses a static permittivity of 12.4 to 13.0 by axis, from our DFT code's perturbation theory with r²SCAN. That functional gives this crystal a direct gap of only 0.52 eV, so the permittivity is a rough one, from a coarse k-mesh that avoids the points of high symmetry.", "Aligned by the mean electrostatic potential, HSE06's valence-band top lies 0.55 eV below r²SCAN's, and its conduction-band bottom 0.15 eV above r²SCAN's, whose gap is 0.43 eV with the supercell's settings. The chemical potentials are bounded by the crystal's competing phases, calculated in our DFT code with r²SCAN at 0 K. Any lower form of its own formula is ignored. These energies put the crystal 9 meV per atom above its competing phases of other formulas, which is within the functional's error, so it is taken as level with them, which narrows the chemical potentials' range or fixes them.", "p-type limit: −1.01 eV, counted from the valence-band top into the gap, and so inside the band. Only with the Fermi level there would P on Cu (2+) and interstitial Cu (+) cost nothing. This is with chemical potentials, counted from the elements at 0 K, of −0.38 eV for Cu, −0.41 eV for P, −0.02 eV for Se and −0.35 eV for S, in equilibrium with solid Cu₃PS₄ from the Materials Project, solid Cu₃PSe₄ from the Materials Project and solid CuSe from our own calculations. The limit depends on how stable solid CuSe really is, for which only a predicted structure was used.", "In that growth, with the Fermi level at the valence-band top, the formation energies, in the order in which the donors would pin it, are 2.02 eV for P on Cu (2+), 1.01 eV for interstitial Cu (+), 1.48 eV for Se on Cu (+), 1.84 eV for Cu on Se (+), 1.85 eV for Cu on S (+), 1.97 eV for Se on P (+), 2.40 eV for interstitial P (+), 2.72 eV for S on P (+) and 2.74 eV for S on Cu (+). For the PSe₃S vacancy (3+) there is only a rough estimate from PBEsol, by which it would pin the Fermi level later. P on Cu (2+) has 3 Se at 2.31 to 2.52 Å and 1 S at 2.59 Å, where Cu had 1 S at 2.25 Å and 3 Se at 2.39 Å, and lies 0.5 Å off the site.", "n-type limit: 0.60 eV, counted from the conduction-band bottom into the gap. With the Fermi level there, the Cu vacancy (−) costs nothing. This is with chemical potentials, counted from the elements at 0 K, of −0.15 eV for Cu, −0.18 eV for P, −0.25 eV for Se and −0.58 eV for S, in equilibrium with solid Cu₃PS₄ from the Materials Project, solid Cu₃PSe₄ from the Materials Project, solid CuSe from our own calculations and solid CuP₂ from the Materials Project. The limit depends on how stable solid CuSe really is, for which only a predicted structure was used.", "In that growth, with the Fermi level at the conduction-band bottom, the formation energies, in the order in which the acceptors would pin it, are −0.60 eV for the Cu vacancy (−), −0.24 eV for Cu on P (2−, spin 1), −0.12 eV for P on S (−), −0.07 eV for P on Se (−), 0.04 eV for Cu on P (3−, spin 1/2), 0.67 eV for Cu on P (4−), 0.32 eV for Cu on P (−, spin 1/2), 1.38 eV for the P vacancy (3−, spin 1), 1.99 eV for the P vacancy (4−, spin 1/2), 1.71 eV for Cu on Se (3−), 2.87 eV for the P vacancy (5−), 1.79 eV for Cu on S (3−), 1.32 eV for the Se vacancy (2−), 1.66 eV for the S vacancy (2−), 1.82 eV for the P vacancy (2−, spin 3/2), 2.25 eV for Cu on S (2−, spin 1/2), 2.27 eV for Cu on Se (2−, spin 1/2), 3.90 eV for interstitial S (3−, spin 1/2), 2.97 eV for interstitial S (2−), 1.64 eV for the S vacancy (−, spin 1/2), 3.48 eV for interstitial Se (2−, spin 1), 1.81 eV for Cu on Se (−), 2.04 eV for Cu on S (−), 2.73 eV for interstitial S (−, spin 1/2) and 3.14 eV for interstitial Se (−, spin 1/2). Where a defect costs more at a greater charge, by these energies it never takes that charge with the Fermi level in the gap. For a lower form of Cu on S (3−) there is only a rough estimate from PBEsol, by which it would pin the Fermi level later. Around the Cu vacancy (−), its nearest S (at first 2.30 Å away) moves by under 0.05 Å on average, and its 3 nearest Se (at first 2.44 Å away) move about 0.05 Å inwards.", "The S vacancy (2+), the S vacancy (+), the Se vacancy (2+), the Se vacancy (+), interstitial P (5+), interstitial P (3+), interstitial P (4+), interstitial P (2+), S on Cu (3+), S on Cu (2+), S on P (2+), Se on Cu (3+), Se on Cu (2+), Cu on S (3+), Cu on S (2+), Cu on Se (3+), Cu on Se (2+), P on Cu (4+), P on Cu (+) and P on Cu (3+) are left out, since each doesn't hold that charge here, and takes electrons from the valence band or from distant atoms. Whether a defect holds a charge was tested only in PBEsol or r²SCAN, so a state that is left out might be held with the Fermi level between r²SCAN's band edge and HSE06's. The p-type limit lies beyond r²SCAN's own band edge, so such a state could pin the Fermi level sooner. A hole or an electron in a wide orbital that is made of a band's own states is taken to move with that band's edge from r²SCAN to HSE06. The formation energies above include that change, which is 1.10 eV for S on Cu (+), 1.10 eV for S on P (+), 1.10 eV for Se on P (+), 0.30 eV for the P vacancy (5−), 0.15 eV for the P vacancy (4−, spin 1/2), 0.55 eV for the P vacancy (2−, spin 3/2), 0.30 eV for interstitial S (3−, spin 1/2), 0.15 eV for interstitial Se (2−, spin 1), 0.15 eV for interstitial Se (−, spin 1/2), 0.55 eV for Cu on Se (2−, spin 1/2) and 0.55 eV for Cu on P (−, spin 1/2). Far inside a band, a charge state that wasn't calculated can form first. So may one that the defect doesn't hold at the band's edge. Such a limit can therefore be too hopeful, by up to about 1 eV.", "The remaining notes are on the crystal's structure and ground state.", "The crystal lies 11 meV per atom above another structure of this formula, one from our own calculations in space group Pmn2_1."]}, "run_times": {"this_property": ["Our DFT code, r²SCAN single point (8 atoms, 60 k-points): 7 s on 4 vCPUs (Intel Xeon 6975P-C).", "Our DFT code, HSE06 single point with band energies (8 atoms, 100 k-points, bands at 3 k-points): 86 s on 16 vCPUs (AMD EPYC).", "Our DFT code, r²SCAN single point with band energies (8 atoms, 128 k-points, bands at 4 k-points): 14 s on 4 vCPUs (AMD EPYC).", "Our DFT code, r²SCAN DFPT permittivity and Born charges with their ground state (8 atoms, 60 k-points): 2.8 min on 16 vCPUs (AMD EPYC).", "Our DFT code, r²SCAN DFPT Γ-point phonons with their ground state (8 atoms, 60 k-points): 11 min on 16 vCPUs (AMD EPYC).", "pydefect, finite-size charge corrections, 142 runs: 2 to 5 s each on 4 vCPUs (AMD EPYC), summing to 6.8 min.", "Its runs, timed or not, include those on the perfect crystal, and any on an element, but not those behind its hull of competing phases."]}}